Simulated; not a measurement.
{"formula": "SrAu2Ge2", "space_group": "I4/mmm", "property": "Bader charges", "method": {"name": "r²SCAN, with Bader's analysis of the density", "program": "our DFT code", "known_error": "In our tests on over 100 crystals, our DFT code's and VASP's mean charges of an element differed by 0.01 e in the median, and by about 0.3 e at most, in perchlorates, where our DFT code's match a calculation with all the electrons."}, "notes": ["A Bader charge is not an oxidation state: in a salt it's usually smaller, and in an alloy it also counts how the atoms share the space.", "Our own script averages the atoms' charges, and gives any maximum of the density on a bond between two like atoms of a non-metal or metalloid to those atoms.", "Electrons between the atoms, as in an electride, count as an atom's unless the density has a maximum there.", "The values leave out spin–orbit coupling."], "values": {"mean_charges_e": {"Sr": 1.44, "Au": -0.68, "Ge": -0.04}, "mean_basin_volumes_Å3": {"Sr": 18.8, "Au": 24.3, "Ge": 19.9}}, "structure": {"cell": {"a": 4.549, "c": 10.364}, "sites": [["Sr", "2a", 0, 0, 0], ["Au", "4d", 0, 0.5, 0.25], ["Ge", "4e", 0, 0, 0.3789]], "relaxed_in": "r²SCAN", "starting_structure": "a measured one from the Crystallography Open Database"}, "ground_state": {"method": "r²SCAN", "program": "our DFT code", "energy_above_hull_meV_per_atom": 0, "magnetic_order": "none"}, "run_times": {"this_property": ["Our DFT code, r²SCAN single point with Bader charges (5 atoms, 864 k-points): 9 s on 4 vCPUs (AMD EPYC)."]}}